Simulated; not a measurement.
{"formula": "FeNi14As", "space_group": "P4/mmm", "property": "relaxed structure and formation energy", "method": {"name": "r²SCAN", "program": "dft", "known_error": "On magnetic metals in our tests, it missed measured formation enthalpies by 0.08 eV per atom and volumes by 2% on average. Its competing phases and elements may have used any of our builds. Put on one zero, their energies agreed within 0.13 meV per atom in nine of ten, but about one magnetic run in fifty ended in another state."}, "notes": ["A learned potential took the relaxation's first steps, and DFT finished it. No distortion of lower symmetry was looked for, except any that an order of spins or orbitals brings, so the crystal may be unstable against one.", "The hull is built from a list of measured and predicted phases of these elements, in the same method. Most of those were relaxed by a learned potential and then loosely by DFT, which in a few left the potential's cell as it was.", "In our tests the cohesive energies of 22 transition metals missed by 0.4 eV per atom on average, and a compound carries its elements' errors in proportion.", "The states at the Fermi level are averaged over about 0.1 eV.", "A label such as Ni1 counts that element's sites, in the structure's order.", "Our list of phases has no other structure of this formula, so none was compared.", "r²SCAN puts the magnetic metals Cr, Fe and Co too low in energy beside many of their compounds, so one that has been made can seem unstable, most of all where that element is among its competing phases. In our tests, the formation energies of CoSb, Co₂P, Zr₂Co, HfCo₂, FeGe, FeSi and Cr₃Si lay about 0.1 to 0.2 eV per atom above measured ones, but those of Pt's alloys with Cr or Fe (CrPt₃, FePt, FePt₃ and Fe₃Pt) lay about as far below.", "r²SCAN can give a metal moments that are too large, or that the real one lacks, and can choose the wrong order."], "structure": {"cell": {"a": 4.972, "c": 6.973}, "sites": [["Fe", "1a", 0, 0, 0], ["Ni", "1b", 0, 0, 0.5], ["Ni", "1d", 0.5, 0.5, 0.5], ["Ni", "2e", 0, 0.5, 0.5], ["Ni", "2f", 0, 0.5, 0], ["Ni", "8r", 0.2489, 0.2489, 0.2527], ["As", "1c", 0.5, 0.5, 0]], "relaxed_in": "r²SCAN", "before_relaxation": {"source": "a calculated one from the Alexandria database", "space_group": "P4/mmm", "cell": {"a": 5.033, "c": 7.009}, "sites": [["Fe", "1a", 0, 0, 0], ["Ni", "1b", 0, 0, 0.5], ["Ni", "1d", 0.5, 0.5, 0.5], ["Ni", "2e", 0, 0.5, 0.5], ["Ni", "2f", 0, 0.5, 0], ["Ni", "8r", 0.2485, 0.2485, 0.2519], ["As", "1c", 0.5, 0.5, 0]]}}, "values": {"formation_energy_eV_per_atom": -0.04, "energy_above_hull_meV_per_atom": 42, "cohesive_energy_eV_per_atom": 4.58, "band_gap_eV": 0.0, "states_at_fermi_level_per_eV_per_atom": 1.19, "unenhanced_sommerfeld_coefficient_mJ_per_K2_per_mol_of_atoms": 2.81, "density_g_per_cm3": 9.17, "volume_Å3_per_atom": 10.78, "magnetic_order": "ferromagnetic", "kind_of_order_is_decided_in_this_method": true, "net_moment_μB_per_formula_unit": 12.07, "dimensions_of_bonding": 3, "is_polar": false, "nearest_neighbours_Å": {"Ni–Ni": 2.46, "Fe–Ni": 2.48, "Ni–As": 2.49}, "neighbours": {"Fe": "12 Ni (8 at 2.48 and 4 at 2.49 Å) [cuboctahedron]", "Ni1, Ni2 and Ni3": "12 Ni at 2.46 to 2.49 Å [cuboctahedron]", "Ni4": "2 Fe at 2.49 Å, 2 As at 2.49 Å and 8 Ni at 2.49 Å", "Ni5": "10 Ni at 2.46 to 2.50 Å, 1 Fe at 2.48 Å and 1 As at 2.50 Å", "As": "12 Ni (4 at 2.49 and 8 at 2.50 Å) [AsNi₁₂ cuboctahedron]"}, "lowest_mixture_of_other_formulas": [{"formula": "FeNi8", "space_group": "I4/mmm", "share_of_atoms": 0.562, "formation_energy_eV_per_atom": -0.06, "structure_is_from": "Alexandria"}, {"formula": "Ni", "share_of_atoms": 0.225}, {"formula": "Ni12As5", "space_group": "I4/m", "share_of_atoms": 0.212, "formation_energy_eV_per_atom": -0.224, "structure_is_by_analogy": true}], "energy_above_that_mixture_meV_per_atom": 42}, "notes_on_the_results": {"notes": ["The formation energy is relative to ferromagnetic bcc Fe, ferromagnetic fcc Ni and black As (not its usual form).", "The relaxed crystal is itself among the listed phases, one from Alexandria."]}, "run_times": {"relaxation_and_ground_state": ["The learned potential PET-OMat, first guess at the structure, which DFT may not use (16 atoms): 8 s on 4 vCPUs (AMD EPYC).", "r²SCAN single point, 4 runs (16 atoms): from 27 s (256 k-points, light settings) to 52 s (256 k-points, spin-polarised, light settings) on 4 vCPUs (Intel Xeon), summing to 2.7 min.", "r²SCAN single point, 6 runs (spin-polarised): from 50 s (16 atoms, 1,210 k-points) to 4.1 min (64 atoms, 128 k-points) on 16 vCPUs (Intel Xeon), summing to 12 min.", "r²SCAN relaxation, 3 runs (spin-polarised): from 35 s (16 atoms, 216 k-points, 5 steps) to 6.6 min (64 atoms, 64 k-points, 5 steps) on 16 vCPUs (Intel Xeon), summing to 9.4 min.", "r²SCAN single point, 3 runs (32 atoms, 128 k-points, spin-polarised, light settings): 24 to 76 s each on 16 vCPUs, summing to 2.2 min.", "r²SCAN single point with band energies (16 atoms, 1,210 k-points, bands at 144 k-points, spin-polarised): 41 s on 16 vCPUs (AMD EPYC).", "Together these used 6.7 vCPU-hours."]}}